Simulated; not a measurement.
{"formula": "YPd4As2", "space_group": "Cmmm", "property": "electric field gradients and quadrupole couplings", "method": {"name": "r²SCAN", "program": "dft", "known_error": "In our tests on 74 crystals, 83 quadrupole couplings of various elements lay typically 10% from the measured ones, and within 25% four times in five, though small ones can be far off."}, "notes": ["The gradients are for atoms at rest. Vzz is the tensor's principal value of largest size. A coupling is the size of eQVzz/h, for the isotope's tabulated quadrupole moment Q (Stone, IAEA, INDC(NDS)-0833, 2021). A site's number counts its element's sites in the structure's order."], "caution": "Some of these results are doubtful; see the notes after them.", "structure": {"cell": {"a": 4.306, "b": 13.101, "c": 4.35}, "sites": [["Y", "2a", 0, 0, 0], ["Pd", "4i", 0, 0.3235, 0], ["Pd", "4j", 0, 0.1785, 0.5], ["As", "4j", 0, 0.4062, 0.5]], "relaxed_in": "r²SCAN", "starting_structure": "a calculated one from the Alexandria database"}, "values": {"sites": {"Y": {"Vzz_1e21_V_per_m2": -5.09, "asymmetry": 0.25}, "Pd1": {"Vzz_1e21_V_per_m2": null}, "Pd2": {"Vzz_1e21_V_per_m2": null}, "As": {"Vzz_1e21_V_per_m2": 13.0, "asymmetry": 0.11, "Vzz_axis": "along b (towards a neighbouring As)", "isotope": "75As", "quadrupole_coupling_size_MHz": 97.5, "highest_NQR_line_MHz": 48.8}}}, "ground_state": {"method": "r²SCAN", "program": "dft", "energy_above_hull_meV_per_atom": 80, "magnetic_order": "none"}, "notes_on_the_results": {"notes": ["In 10²¹ V/m², Vzz comes out as +2.82 (asymmetry 0.38) at Pd1 and +3.61 (asymmetry 0.13) at Pd2. That isn't given as a value, since it's what is left of large parts that cancel, on which our codes have disagreed.", "By Löwdin's projections, As's p orbital along the axis of Vzz holds 1.05 electrons, and the two across it 1.29 each on average. These counts move charge from anions to cations, so they compare only between sites with like neighbours, and to about 0.03 electron. In our tests such counts followed large changes of a gradient, but not always those of about 10%.", "At Y, a coarser mesh of k-points may change the gradient by up to a quarter, or by 0.04 × 10²¹ V/m² where it is small.", "The remaining notes are on the crystal's structure and ground state.", "Another structure of this formula, one built by analogy with a form of YNi₄As₂, in space group P4_2/mnm, lies 71 meV per atom below the crystal."]}, "run_times": {"this_property": ["r²SCAN single point with electric field gradients, 2 runs (7 atoms): 15 s (3,300 k-points) and 16 s (1,536 k-points) on 16 vCPUs.", "r²SCAN single point (7 atoms, 756 k-points): 52 s on 4 vCPUs (Intel Xeon).", "Together these used 12 vCPU-minutes."]}}